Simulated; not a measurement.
{"formula": "TbBr2Cl", "space_group": "C2/m", "property": "refractive index and optical absorption", "method": {"name": "r²SCAN+rVV10 by independent particles, moved to HSE06's gap, without excitons, local fields, phonons or spin–orbit coupling", "program": "our DFT code", "known_error": "We have no test with 4f electrons held in the core, and in our tests on 54 other crystals with direct gaps over 1.2 eV, it missed the refractive index measured below the gap by 3% on average."}, "notes": ["Local fields would lower the index and the absorption most for light polarised perpendicular to its layers. In our tests on four layered semiconductors, that index less the one within the layers was 0.2 to 0.6 too high, so a large birefringence may be half the real one, and a small one many times too small or of the wrong sign. The 4f electrons of Tb are held in the core, so every transition from or to them is missing, and the real crystal can absorb light below these onsets.", "The onsets rest on HSE06's gap, which is too narrow in such halides, and leave out excitons, which lower a real edge and so take back part of that error. In our tests on five, that gap lay from 1.5 eV under the measured edge of absorption to 0.3 above it.", "Coordinates of k are in the reciprocal axes of the conventional cell.", "The remaining notes are on the crystal's structure and ground state.", "Tb is calculated as trivalent, with its 4f electrons held in the core, so their moment and levels are left out. Its PAW file is pslibrary's, regenerated with an added f projector that was set by agreement with VASP.", "The gap in r²SCAN+rVV10 is usually too narrow, but the 4f levels that are left out, above all Pr's and Tb's, can really lie inside a wide gap, and make the real one narrower still."], "structure": {"cell": {"a": 7.142, "b": 11.969, "c": 6.702, "beta": 110.16}, "sites": [["Tb", "4g", 0, 0.1652, 0], ["Br", "8j", 0.2438, 0.1716, 0.7498], ["Cl", "4i", 0.2085, 0, 0.2383]], "relaxed_in": "r²SCAN+rVV10", "starting_structure": "a calculated one from the Open Quantum Materials Database"}, "values": {"refractive_index_at_long_wavelengths": 1.82, "electronic_permittivity": 3.31, "refractive_index_at_589_nm": 1.86, "refractive_index_at_589_nm_by_polarisation": {"at 40° from c": 1.83, "along b": 1.86, "at 20° from a": 1.89}, "birefringence_at_long_wavelengths": 0.051, "birefringence_at_589_nm": 0.058, "abbe_number": 30, "onset_of_direct_absorption_at_1_per_μm_eV": 5.3, "onset_above_band_gap_eV": 0.29, "onset_of_direct_absorption_at_10_per_μm_eV": 5.54, "direct_absorption_at_589_nm_per_μm": 0, "efficiency_of_an_ideal_solar_cell_0.5_μm_thick_by_direct_absorption_percent": 0.0}, "ground_state": {"method": "r²SCAN+rVV10", "program": "our DFT code", "energy_above_hull_meV_per_atom": 31, "magnetic_order_without_4f_moments": "none"}, "notes_on_the_results": {"notes": ["Every transition is moved up by 0.75 eV, which makes the least direct gap 5.06 eV, as in HSE06. The band gap in HSE06 is 5.01 eV, and without phonons nothing is absorbed between the two.", "The transition across r²SCAN+rVV10's least direct gap, at the zone-boundary point k = (0, 1, 0), is forbidden or nearly so: its Kane energy 2|p|²/m is under 0.01 eV. The first transition at that point whose mean Kane energy is 1 eV or more lies 0.48 eV higher.", "Some polarisation reaches 1 per μm at 5.26 eV, and at 5.46 eV all of them do, a spread of 0.20 eV. The first polarisation lies at 26° from a and the last along b, 90° apart.", "Up to 12 eV, the mean ε₂, smoothed by 0.1 eV, has peaks of 4.7 at 6.2 eV and 5.6 at 8.9 eV."]}, "run_times": {"this_property": ["Our DFT code, HSE06 single point with band energies (8 atoms, 3×3×3 k-mesh, bands at 5 k-points): 44 s on 16 vCPUs (Intel Xeon).", "Our DFT code, r²SCAN+rVV10 single point with independent-particle optics (8 atoms, 80 k-points, 89 bands, k·p interpolation between the k-points): 96 s on 4 vCPUs (Intel Xeon).", "Our DFT code, r²SCAN+rVV10 single point with independent-particle optics (8 atoms, 80 k-points, 1 k-point for the optics, 33 empty bands): 23 s on 4 vCPUs (Intel Xeon).", "Together these used 20 vCPU-minutes."]}}